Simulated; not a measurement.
{"subject": "A step of wet etching: the Zr–O bond of Zr(OH)₃–OZr(OH)₃, attacked in water by OH⁻, with no further water molecules", "context": "The cluster is a free molecule that stands for one site of ZrO₂, with no lattice to hold it. A metal starts with at most four neighbours here, fewer than it has in many solids, and so may react far more easily than its film. Its levels include its uptake of water, which is taken to be fast, so they aren't like for like with a nonmetal's. It can take up only the case's own few waters, which it shares with any second metal, so it may still have too few. The etchant is met in TMAH, KOH and ammonia baths. Clusters and etchants are crossed systematically, so this needn't be a workable etch, and one step's rate isn't a film's etch rate.", "cluster_smiles": "[OH][Zr]([OH])([OH])[O:2][Zr:1]([OH])([OH])[OH]", "etchant_smiles": "[OH-:3]", "numbered_atoms": "1 is the centre, 2 leaves it, and 3 or an atom like it attacks. Protons on N, O, S and halogens are free to move, so the names are of the starting forms.", "total_charge": -1, "method": {"search": "A learned potential (OrbMol-v2), with a correction for the solvent that we fitted to DFT, searched at random for the complexes, intermediates and saddles, with protons passing directly or by way of the other molecules. It kept only paths on which the named etchant breaks the named bond, though a water may bind the centre too, and which leave the cluster's other bonds whole. So an attack by another of the molecules, on another bond or on a capping group may be faster. It also left out structures with a further bridge to a metal, which can be much lower. Most of that search ran on a quicker network that we taught to copy the potential, which then refined the lowest. A second search tried more of the waters on each metal, and other ways of sharing them and their protons, at the minima and saddles of the likelier paths, and a third did so again at those that then seemed to decide the barrier. DFT converged those that seemed clearly lower, and ωB97M-V chose among them. B3LYP-D4 binds each of a metal's ligands about 10 kJ/mol more weakly than ωB97M-V. That, and its liking for H₃O⁺, were then allowed for in choosing those forms, the paths and the side wells. All structures are closed shells, so no path by way of radicals, or of the solid's own electrons and holes, was searched.", "structures_and_vibrations": "B3LYP-D4 in PySCF, in a C-PCM continuum of water with SMD's radii (but at least 2 Å for metals), then converged the lowest candidates, followed each saddle downhill to both its ends by relaxations in short steps, and gave the vibrations, by differences of its forces. Its basis is def2-SVP on H to F, and def2-TZVP on heavier atoms without the main groups' f functions, with diffuse functions on N, chalcogens and halogens. Every structure, vibration and energy here is from DFT or beyond. ", "energies": "Final energies are single points by PySCF, in the def2-TZVPD basis with density fitting, in SMD's continuum of water at 25 °C, with SMD18's radii for Br and I and at least 2 Å for each metal. Elements past Kr have def2's scalar-relativistic core potentials, and there is no other relativity, no spin–orbit coupling and no counterpoise correction. The second continuum is C-PCM, with 1.2 times the van der Waals radii (1.32 Å for H, and at least 2.4 Å for metals) and no surface tensions. The values in a vacuum are on the same structures. There most ions with two or more negative charges don't bind their last electrons, which only the basis holds in. CCSD(T) is a composite estimate of its basis limit in a vacuum, with ωB97M-V's solvation energy added: Hartree–Fock in quadruple zeta, MP2's correlation extrapolated from triple and quadruple zeta (both by PySCF), and Psi4's DLPNO-CCSD(T) less its local MP2 in triple zeta, with its normal cut-offs, but for a tight one on pairs and looser ones on triples. The bases are jun-cc-pV(n+d)Z for H, B to F and Al to Cl, cc-pwCVnZ for the d block, and aug-cc-pwCVnZ less its highest diffuse shell for the heavier p block, with core potentials from Cu on. The d block's outer cores and the heavier p block's d shells are correlated, and other cores are frozen. On 14 small reactions of ours, the local approximation was 0.014 eV (0.6% of their mean size) from canonical CCSD(T) on average, and at most 0.04 eV (3%), and bound every complex a little too weakly.", "charges_and_bond_orders": "Charges, Wiberg's bond orders (both in intrinsic atomic orbitals) and frontier levels are ωB97M-V's in SMD. Atoms are numbered by their lines in that point's own structure, and angles are in degrees.", "free_energies": "A free energy adds to each method's energy the zero-point and thermal terms of a rigid rotor and harmonic oscillator, with Grimme's free-rotor entropy for soft modes, at 1 mol/L. Each state is the lowest arrangement that was found for it, with no symmetry number or entropy of conformers, so values are for one bond. Changes of conformer and of hydrogen bonds, the moves of protons away from an intermediate's centre or within the reactants' and products' complexes, and a metal's uptake of water are all taken to be fast.", "barriers_and_rates": "The barrier is the largest rise in free energy along the path, from the separate reactants, their complex, or any intermediate that is reached before that rise's top. B3LYP-D4, with estimated thermal terms, judges which minima off the path are so reached. But where such a minimum seemed deep enough to raise the barrier, and its way in lay within about 30 kJ/mol of that top, ωB97M-V at 25 °C settles it for all methods. Every method's barrier is along the path that is lowest by ωB97M-V, which needn't be its own lowest. Rates are Eyring's, with no tunnelling or recrossing. The continuum is that of pure water at 25 °C at every temperature, which is a rough stand-in for a hot or concentrated bath, and its own entropy is counted in the energy. Bringing molecules together costs a gas's entropy here, so a barrier from the separate reactants probably grows too fast with temperature, by roughly 15 kJ/mol in 100 K, and these rates give no reliable activation energy."}, "known_errors": "These calculations missed their check against measurements, in every method. On 31 measured rates of molecules in water, ωB97M-V's barriers are 13 kJ/mol (17%) off on average, which is over a hundredfold in rate. It orders 49 of 53 clearly different pairs of molecules' rates rightly, but its differences are about as far off as the measured ones are large. Against 19 etch rates of Si, Ge and their compounds, each taken as one site's barrier, it's 27 kJ/mol (30%) off, and orders only 16 of 21 clear pairs rightly, so it doesn't predict selectivities. Its 22 activation energies are 30 kJ/mol (51%) too low on average. No molecule tested an oxidation, fluoride's attack on Si, or any bond of Si or Ge but Si–O, and nothing tested HfO₂, ZrO₂, a low-k film or any III–V compound but AlN. For metals, ωB97M-V's barriers are 15 kJ/mol (29%) too low on average for eight exchanges on dissolved Al and Ga. Against nine etch rates of metals' oxides they are 44 (54%) too low, and order only 8 of 14 clear pairs rightly. The continuum alone hydrates a small ion too weakly, so with few waters the separate reactants lie too high, by tens of kJ/mol where there are none, and the levels above them are too low. The barrier can still be much higher, with so little water to carry a proton or hydrate the group that leaves. Water's own path also runs in such a bath, so a barrier above water's doesn't mean that this etchant slows the step. In our own tests, three new searches in place of the one, with an earlier and less thorough way of following them up, moved 102 barriers by 4 kJ/mol (6%) on average, 13 of them by over 10, and by at most 26. Converging and vibrating the structures again in a triple-zeta basis on every atom moved 21 smaller cases' barriers by 1.2 kJ/mol (1.4%) on average, and by at most 4. The forces leave out the grid's response. Adding it, on a finer grid, moved 34 structures' free energies by 0.3 kJ/mol on average (0.4% of a typical barrier), and by at most 3.", "separate_reactants": {"about": "The zero of every level is the cluster alone at 1 mol/L, and the etchant together with its waters at 1 mol/L, each in the continuum. Its metal has taken up no more water there, so the other levels include any that it then binds.", "cluster": {"centre": "Zr6", "centre's_charge": 1.84, "centre's_neighbours": [{"atoms": "Zr6–O5", "group": "O(Zr), which leaves", "length_ang": 1.965, "bond_order": 0.93, "charge": -0.84, "hydrogen_bonds_accepted": 0}, {"atoms": "Zr6–O7", "group": "OH", "length_ang": 2.01, "bond_order": 0.8, "charge": -0.86, "hydrogen_bonds_accepted": 1, "angle_from_the_leaving_atom": 103}, {"atoms": "Zr6–O8", "group": "OH", "length_ang": 1.994, "bond_order": 0.86, "charge": -0.87, "hydrogen_bonds_accepted": 0, "angle_from_the_leaving_atom": 111}, {"atoms": "Zr6–O9", "group": "OH", "length_ang": 1.986, "bond_order": 0.89, "charge": -0.86, "hydrogen_bonds_accepted": 0, "angle_from_the_leaving_atom": 114}], "highest_filled_eV": -10.892, "lowest_empty_eV": 0.507}, "etchant_with_its_waters": {"molecules": "OH⁻", "highest_filled_eV": -9.125}}, "mechanism": "hydrolysis, in which the metal's uptake of water isn't counted as a step of its own", "lowest_path_found": [{"point": "the reactants' complex", "molecules": "Zr₂H₇O₈⁻", "free_energy_at_25_C_kJ_per_mol": {"ωB97M-V": -90.8, "PBE0-D3(BJ)": -85.7, "r²SCAN-D4": -96.0, "LC-ωPBE-D3(BJ)": -86.1, "ωB97M-V in C-PCM": -142.7}, "energy_without_thermal_terms_by_ωB97M-V_kJ_per_mol": -132.1, "centre": "Zr6", "centre's_charge": 1.73, "centre's_neighbours": [{"atoms": "Zr6–O5", "group": "O(Zr), which leaves", "length_ang": 2.015, "bond_order": 0.79, "charge": -0.85, "hydrogen_bonds_accepted": 0}, {"atoms": "Zr6–O7", "group": "OH", "length_ang": 2.059, "bond_order": 0.74, "charge": -0.92, "hydrogen_bonds_accepted": 0, "angle_from_the_leaving_atom": 95}, {"atoms": "Zr6–O8", "group": "OH", "length_ang": 2.102, "bond_order": 0.62, "charge": -0.9, "hydrogen_bonds_accepted": 1, "angle_from_the_leaving_atom": 92}, {"atoms": "Zr6–O9", "group": "OH", "length_ang": 2.063, "bond_order": 0.71, "charge": -0.94, "hydrogen_bonds_accepted": 0, "angle_from_the_leaving_atom": 122}, {"atoms": "Zr6–O10", "group": "OH", "length_ang": 2.051, "bond_order": 0.73, "charge": -0.93, "hydrogen_bonds_accepted": 0, "angle_from_the_leaving_atom": 117}]}, {"point": "saddle 1", "what": "Between the two ends of its descents, Zr6–O5 breaks.", "unstable_mode_per_cm": "92i", "that_mode_mostly_changes": ["O5–Zr6"], "free_energy_at_25_C_kJ_per_mol": {"ωB97M-V": -8.2, "PBE0-D3(BJ)": -13.1, "r²SCAN-D4": -21.3, "LC-ωPBE-D3(BJ)": -3.8, "ωB97M-V in C-PCM": -51.5}, "energy_without_thermal_terms_by_ωB97M-V_kJ_per_mol": -61.2, "centre": "Zr6", "centre's_charge": 1.79, "centre's_neighbours": [{"atoms": "Zr6–O5", "group": "O(Zr), which leaves", "length_ang": 3.124, "bond_order": 0.07, "charge": -0.92, "hydrogen_bonds_accepted": 1}, {"atoms": "Zr6–O7", "group": "OH", "length_ang": 1.98, "bond_order": 0.89, "charge": -0.89, "hydrogen_bonds_accepted": 0, "angle_from_the_leaving_atom": 81}, {"atoms": "Zr6–O8", "group": "OH", "length_ang": 1.997, "bond_order": 0.89, "charge": -0.85, "hydrogen_bonds_accepted": 0, "angle_from_the_leaving_atom": 164}, {"atoms": "Zr6–O9", "group": "OH", "length_ang": 2.009, "bond_order": 0.81, "charge": -0.94, "hydrogen_bonds_accepted": 0, "angle_from_the_leaving_atom": 58}, {"atoms": "Zr6–O10", "group": "OH", "length_ang": 1.986, "bond_order": 0.88, "charge": -0.9, "hydrogen_bonds_accepted": 0, "angle_from_the_leaving_atom": 81}]}, {"point": "the products' complex", "molecules": "ZrH₃O₄⁻ + ZrH₄O₄", "free_energy_at_25_C_kJ_per_mol": {"ωB97M-V": -8.8, "PBE0-D3(BJ)": -17.6, "r²SCAN-D4": -21.3, "LC-ωPBE-D3(BJ)": -6.8, "ωB97M-V in C-PCM": -35.3}, "energy_without_thermal_terms_by_ωB97M-V_kJ_per_mol": -61.4, "centre": "Zr6", "centre's_charge": 1.81, "centre's_neighbours": [{"atoms": "Zr6–O5", "group": "OH(Zr), which leaves", "length_ang": 3.96, "bond_order": 0, "charge": -0.89, "hydrogen_bonds_accepted": 1}, {"atoms": "Zr6–O7", "group": "OH", "length_ang": 1.978, "bond_order": 0.9, "charge": -0.89, "hydrogen_bonds_accepted": 0}, {"atoms": "Zr6–O8", "group": "OH", "length_ang": 1.985, "bond_order": 0.88, "charge": -0.9, "hydrogen_bonds_accepted": 0}, {"atoms": "Zr6–O9", "group": "OH", "length_ang": 1.987, "bond_order": 0.88, "charge": -0.9, "hydrogen_bonds_accepted": 0}, {"atoms": "Zr6–O10", "group": "OH", "length_ang": 2.005, "bond_order": 0.87, "charge": -0.87, "hydrogen_bonds_accepted": 0}]}], "barrier": {"at_25_C_kJ_per_mol": {"ωB97M-V": 82.6, "PBE0-D3(BJ)": 72.7, "r²SCAN-D4": 74.7, "LC-ωPBE-D3(BJ)": 82.3, "ωB97M-V in C-PCM": 107.3}, "range_over_the_methods_kJ_per_mol": 34.6, "that_range_as_percent_of_ωB97M-V's_barrier": 42, "by_ωB97M-V_it_runs": "from the reactants' complex to saddle 1", "its_parts_by_ωB97M-V_kJ_per_mol": {"energy_in_a_vacuum": 87.4, "the_continuum": -16.4, "zero_point_energy": 5.4, "thermal_enthalpy": -6.0, "minus_T_times_entropy": 12.2}, "the_same_rise_by_the_structures'_B3LYP-D4_kJ_per_mol": 75.5}, "rates": [{"celsius": 25, "barrier_by_ωB97M-V_kJ_per_mol": 82.6, "log10_of_the_rate_per_second_with_1_mol_per_L_of_etchant": {"ωB97M-V": -1.7, "PBE0-D3(BJ)": 0.1, "r²SCAN-D4": -0.3, "LC-ωPBE-D3(BJ)": -1.6, "ωB97M-V in C-PCM": -6.0}}, {"celsius": 80, "barrier_by_ωB97M-V_kJ_per_mol": 84.5, "log10_of_the_rate_per_second_with_1_mol_per_L_of_etchant": {"ωB97M-V": 0.4, "PBE0-D3(BJ)": 1.8, "r²SCAN-D4": 1.5, "LC-ωPBE-D3(BJ)": 0.4, "ωB97M-V in C-PCM": -3.2}}], "net_reaction": {"about": "That bond's reaction with the neutral reagent, between separate molecules in the continuum with no explicit water, each at 1 mol/L but for water, which is pure. Against eight measured equilibria, ωB97M-V's net reactions are 28 kJ/mol (109%) too favourable for the four in which HF replaces a borate's OH, and 6 (47%) off on average for the rest.", "smiles": "O + [OH][Zr]([OH])([OH])[O][Zr]([OH])([OH])[OH] >> [OH][Zr]([OH])([OH])[OH] + [OH][Zr]([OH])([OH])[OH]", "free_energy_at_25_C_kJ_per_mol": {"ωB97M-V": 3.5, "PBE0-D3(BJ)": 7.0, "r²SCAN-D4": 6.9, "LC-ωPBE-D3(BJ)": 4.0, "CCSD(T)": 14.0, "ωB97M-V in C-PCM": -0.5}, "energy_without_thermal_terms_by_ωB97M-V_kJ_per_mol": 39.0}, "starts_in_the_search": 10415, "series": ["M(OH)₃–OM(OH)₃, in which what changes is the element M", "Zr(OH)₃–OZr(OH)₃ with each etchant"], "structures_ang": {"the separate cluster": ["O -2.193 0.197 0.410", "Zr -0.830 1.626 0.613", "O -0.705 2.315 2.484", "O -1.152 3.175 -0.607", "O 0.803 0.642 0.095", "Zr 1.154 -1.198 -0.498", "O -0.678 -2.026 -0.481", "O 2.355 -2.143 0.782", "O 2.017 -1.304 -2.283", "H -1.859 -0.671 0.086", "H -0.730 1.782 3.292", "H -1.416 3.128 -1.537", "H -1.011 -2.685 -1.108", "H 2.250 -2.194 1.743", "H 1.997 -0.644 -2.992"], "the reactants' complex": ["O 1.531 -2.056 0.543", "Zr 1.032 -0.730 1.941", "O 0.022 -1.625 3.431", "O 2.673 0.127 2.726", "O -0.061 0.504 0.914", "Zr -0.764 0.684 -0.965", "O -1.780 2.436 -0.598", "O 0.278 -1.023 -1.612", "O 0.265 1.738 -2.410", "O -2.504 -0.313 -1.398", "H 1.137 -1.808 -0.340", "H -0.886 -1.958 3.379", "H 3.194 0.833 2.317", "H -2.172 3.079 -1.203", "H 0.436 -1.306 -2.522", "H 0.929 1.240 -2.909", "H -3.331 0.179 -1.294"], "saddle 1": ["O 2.534 -2.766 -1.054", "Zr 1.402 -1.169 -0.511", "O 1.321 0.262 -1.984", "O 1.952 -0.377 1.305", "O -0.372 -1.646 -0.267", "Zr -1.759 1.052 0.481", "O -0.346 1.024 1.866", "O -3.109 2.456 0.922", "O -2.765 -0.685 0.404", "O -1.009 1.553 -1.289", "H 2.209 -3.670 -1.166", "H 2.110 0.760 -2.244", "H 2.830 0.006 1.445", "H 0.525 0.564 1.766", "H -3.305 2.801 1.805", "H -2.049 -1.323 0.146", "H -0.168 1.157 -1.627"], "the products' complex": ["O -0.591 0.040 2.320", "Zr -1.918 0.210 0.762", "O -1.804 -1.476 -0.404", "O -3.627 0.400 1.413", "O -1.416 1.852 -0.367", "Zr 1.920 -0.253 -0.715", "O 1.076 1.421 -1.345", "O 1.910 -0.241 1.270", "O 0.761 -1.759 -1.293", "O 3.790 -0.535 -1.380", "H -0.822 0.046 3.259", "H -2.535 -2.084 -0.580", "H -1.996 2.601 -0.561", "H 0.165 1.682 -1.049", "H 1.050 -0.147 1.754", "H -0.194 -1.752 -1.023", "H 4.233 -0.005 -2.059"]}, "run_times": ["search by a learned potential (OrbMol-v2) plus a model of solvation, 4 runs (15 to 17 atoms): 187 to 703 s each on 16 vCPUs (AMD EPYC, Intel Xeon).", "convergence of saddles, with the descents to their ends, by B3LYP-D4 in C-PCM water, in PySCF (17 atoms): 798 s on 8 vCPUs (Intel Xeon).", "relaxation of the lowest candidates by B3LYP-D4 in C-PCM water, in PySCF, 3 runs (15 to 17 atoms): 233 to 641 s each on 8 vCPUs (AMD EPYC).", "vibrations by B3LYP-D4 in C-PCM water, in PySCF, 4 runs (15 to 17 atoms): 340 to 461 s each on 16 vCPUs (AMD EPYC, Intel Xeon).", "def2-TZVPD single points in PySCF, in four functionals in SMD water, and in ωB97M-V also in C-PCM and a vacuum, 7 runs (2 to 17 atoms): 11 to 638 s each on 4 vCPUs (AMD EPYC).", "search by a learned potential (OrbMol-v2) plus a model of solvation, 3 runs (2 to 9 atoms): 10 to 228 s each on 4 vCPUs (AMD EPYC).", "relaxation of the lowest candidates by B3LYP-D4 in C-PCM water, in PySCF, 3 runs (2 to 9 atoms): 13 to 136 s each on 4 vCPUs (AMD EPYC).", "vibrations by B3LYP-D4 in C-PCM water, in PySCF, 3 runs (2 to 9 atoms): 4 to 128 s each on 4 vCPUs (AMD EPYC)."]}